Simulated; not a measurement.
{"formula": "CsBeF3", "space_group": "Pnma", "property": "relaxed structure and formation energy", "method": {"name": "r²SCAN", "program": "dft", "known_error": "On oxides and halides in our tests, it missed measured formation enthalpies by 0.07 eV per atom and volumes by 1% on average. Its competing phases and elements may have used any of our builds. Put on one zero, their energies agreed within 0.13 meV per atom in nine of ten, but about one magnetic run in fifty ended in another state."}, "notes": ["A learned potential took the relaxation's first steps, and DFT finished it. No distortion of lower symmetry was looked for, except any that an order of spins or orbitals brings, so the crystal may be unstable against one.", "The hull is built from a list of measured and predicted phases of these elements, in the same method. Most of those were relaxed by a learned potential and then loosely by DFT, which in a few left the potential's cell as it was.", "A label such as F1 counts that element's sites, in the structure's order.", "The formation energy is relative to bcc Cs, hcp Be and F₂ molecules.", "Our list of phases has no other structure of this formula, so none was compared.", "The gap of a halide in r²SCAN is typically 25 to 35% too narrow, by our tests."], "structure": {"cell": {"a": 4.823, "b": 6.047, "c": 12.523}, "sites": [["Cs", "4c", 0.2336, 0.25, 0.105], ["Be", "4c", 0.3192, 0.25, 0.8203], ["F", "4c", 0.1411, 0.25, 0.7135], ["F", "8d", 0.2366, 0.5392, 0.382]], "relaxed_in": "r²SCAN", "before_relaxation": {"source": "a measured one from the Crystallography Open Database", "space_group": "Pnma", "cell": {"a": 4.828, "b": 6.004, "c": 12.794}, "sites": [["Cs", "4c", 0.2359, 0.25, 0.1063], ["Be", "4c", 0.314, 0.25, 0.82], ["F", "4c", 0.116, 0.25, 0.718], ["F", "8d", 0.24, 0.539, 0.379]]}}, "values": {"formation_energy_eV_per_atom": -3.383, "energy_above_hull_meV_per_atom": 0, "cohesive_energy_eV_per_atom": 4.81, "band_gap_eV": 7.66, "gap_is_direct": false, "least_direct_gap_eV": 7.7, "density_g_per_cm3": 3.62, "volume_Å3_per_atom": 18.26, "magnetic_order": "none", "dimensions_of_bonding": 3, "is_polar": false, "nearest_neighbours_Å": {"Be–F": 1.51, "Cs–F": 2.97}, "neighbours": {"Cs": "10 F (8 at 2.97 to 3.37 and 2 at 3.89 Å) and 3 Be (1 at 3.59 and 2 at 3.83 Å) [2 more F at 4.19 Å]", "Be": "4 F (2 at 1.51, 1 at 1.59 and 1 at 1.61 Å) [BeF₄ tetrahedron, angles 107 to 115°]", "F1": "2 Be at 1.59 and 1.61 Å (138° apart) and 2 Cs at 3.37 Å", "F2": "1 Be at 1.51 Å and 4 Cs (3 at 2.97 to 3.07 and 1 at 3.89 Å)"}, "shortest_distances_of_other_pairs_Å": {"Be–Be": 2.99}, "lowest_mixture_of_other_formulas": [{"formula": "CsBe2F5", "space_group": "P4_132", "share_of_atoms": 0.533, "formation_energy_eV_per_atom": -3.444, "structure_is_from": "the Materials Project"}, {"formula": "Cs2BeF4", "space_group": "Pnma", "share_of_atoms": 0.467, "formation_energy_eV_per_atom": -3.312, "structure_is_from": "the Materials Project"}], "energy_above_that_mixture_meV_per_atom": -1}, "measured": ["Measured at an unlisted temperature: a = 4.828 Å, b = 6.004 Å and c = 12.794 Å (Steinfink and Brunton, Acta Crystallographica B 24, 807, 1968; COD 2106809). The relaxed volume is 1.5% smaller. In the measured cell, the relaxed fractional coordinates put every atom within 0.14 Å of its measured place.", "Measured: volume 18.54 Å³/atom (diffraction)."], "notes_on_the_results": {"notes": ["Through its 4 F, Be shares corners with 2 Be (Be–F–Be 138°). That count leaves out Cs.", "No moments survive from a start with parallel spins.", "The band gap is indirect, from a point near k = (0.02, 0.46, 0.06) to Γ. The least direct gap lies at Γ. Here k is in the reciprocal axes of the conventional cell."]}, "run_times": {"relaxation_and_ground_state": ["r²SCAN single point, 2 runs (20 atoms): 16 s (24 k-points, spin-polarised) and 30 s (96 k-points) on 4 vCPUs (AMD EPYC).", "r²SCAN relaxation (20 atoms, 24 k-points, 6 steps): 29 s on 4 vCPUs (AMD EPYC).", "r²SCAN single point with band energies (20 atoms, 24 k-points, bands at 71 k-points): 15 s on 16 vCPUs (AMD EPYC).", "r²SCAN single point with band energies, 2 runs (20 atoms, 24 k-points): 9 s (bands at 6 k-points) and 12 s (bands at 20 k-points) on 4 vCPUs (AMD EPYC).", "Together these used 10 vCPU-minutes."]}}